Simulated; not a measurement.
{"formula": "Ba4Pd", "space_group": "I4/mmm", "property": "one free layer's structure and bands, and the energy to peel it off the crystal", "method": {"name": "r²SCAN+rVV10", "program": "dft", "known_error": "In our tests its exfoliation energies lay within the wide scatter of measurements for three crystals and 35% under the one measurement for a fourth, and of gapless layers only graphene has been compared, whose work function it put 0.3 eV too low."}, "notes": ["Energies are for each Å² that the layer has in the crystal.", "The layer's values leave out spin–orbit coupling.", "The layer was relaxed with about 14 Å of vacuum between its images, keeping its symmetry, and wasn't tested for distortions or unstable vibrations. Its cell is converged to about 0.3% by its stress, with any steps made between relaxations in fixed cells.", "The space group and the ground state are the bulk crystal's, as are the sizes of the errors in the later notes, though their warnings about the method hold for the layer too."], "caution": "Some of these results are doubtful; see the notes after them.", "structure": {"free_layer": {"layer_group_in_its_standard_setting": "p4/mmm", "cell": {"a": 6.109, "b": 6.109, "gamma": 90.0}, "columns": ["element", "x", "y", "height_Å"], "atoms": [["Ba", 0.5, 0.5, -3.162], ["Ba", 0.0, 0.5, 0.0], ["Ba", 0.5, 0.0, 0.0], ["Ba", 0.5, 0.5, 3.162], ["Pd", 0.5, 0.5, 0.0]], "relaxed_in": "r²SCAN+rVV10"}, "bulk_crystal": {"cell": {"a": 6.372, "c": 13.081}, "sites": [["Ba", "4c", 0, 0.5, 0], ["Ba", "4e", 0, 0, 0.2375], ["Pd", "2a", 0, 0, 0]], "relaxed_in": "r²SCAN+rVV10", "starting_structure": "a calculated one from the Open Quantum Materials Database"}}, "values": {"exfoliation_energy_meV_per_Å2": 56.5, "exfoliation_energy_meV_per_atom": 459, "layer_band_gap_eV": 0.0, "layer_states_at_fermi_level_per_eV_per_atom": 1.2, "layer_work_function_eV": 2.35, "layer_magnetic_order": "none", "layer_thickness_between_outermost_nuclei_Å": 6.32, "layer_strain_when_freed_percent": -4.1, "layer_spacing_in_the_crystal_Å": 6.54, "shortest_contact_between_layers_Å": 4.52}, "ground_state": {"method": "r²SCAN+rVV10", "program": "dft", "energy_above_hull_meV_per_atom": 8, "magnetic_order": "none"}, "notes_on_the_results": {"notes": ["Those differ slightly, which adds to the error of any difference between the runs, and can by itself fail a check.", "The shortest contact between the crystal's layers is Ba–Ba, which may be partly a chemical bond, unlike those in the van der Waals crystals of our tests.", "The remaining notes are on the crystal's structure and ground state.", "The crystal lies 8 meV per atom above another structure of this formula, one built by analogy with a form of PdCl₄, in space group C2/c."]}, "run_times": {"this_property": ["r²SCAN+rVV10 single point (5 atoms, 810 k-points): 40 s on 4 vCPUs (AMD EPYC).", "r²SCAN+rVV10 single point (5 atoms, 810 k-points): 18 s on 16 vCPUs (AMD EPYC).", "r²SCAN+rVV10 single point, 4 runs (5 atoms, 81 k-points, cell with vacuum): from 33 s to 4.5 min (spin-polarised) on 4 vCPUs, summing to 8.8 min.", "r²SCAN+rVV10 relaxation in a fixed cell, 5 runs (5 atoms, 81 k-points, cell with vacuum): from 28 s (3 steps) to 40 s (4 steps) on 16 vCPUs (AMD EPYC), summing to 2.8 min.", "r²SCAN+rVV10 single point with band energies (5 atoms, 81 k-points, bands at 44 k-points, cell with vacuum): 16 s on 16 vCPUs (AMD EPYC).", "Together these used 91 vCPU-minutes."]}}